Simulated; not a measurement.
{"formula": "Ba2Cu2Cm2Ti2O11", "space_group": "P4/mmm", "property": "magnetic ordering temperature, exchange couplings and magnons", "method": {"name": "r²SCAN linear response, with a classical Monte Carlo", "program": "The DFT code and UppASD 6.0.2", "known_error": "On insulators it came within a fifth of the measured ordering temperature for 10 of 16 in our first test, but within a quarter for only 3 of 11 in a second, where it gave 0.5 to 5 times the measured one."}, "notes": ["The spins are turned slightly, with all the electrons free to relax, and the energy is mapped on E = −Σ J e·e over pairs of unit vectors, so a positive J favours parallel spins.", "The response is on a k-mesh of 72 points, with 392 empty bands and a smearing of 0.05 eV.", "The response leaves out the U with which the crystal was relaxed.", "The Curie–Weiss temperature is much rougher than an ordering temperature, and can have the wrong sign where couplings compete.", "On Cu, r²SCAN's magnons are probably too high, as Sr₂CuO₂Cl₂'s are by over half.", "An element's sites are numbered as they come in the structure.", "The remaining notes are on the crystal's structure and ground state.", "Nearly all the compounds of Cm from which the hull is built are copies of like elements' compounds, so a missing competing phase is likelier than usual.", "In our tests on ten oxides and oxychlorides of divalent Cu, the gap in r²SCAN with a U missed measured ones by 0.4 eV on average, and was from 1.0 too narrow to 0.4 too wide.", "With spin–orbit coupling a gap in r²SCAN+U is usually too narrow, so it needn't be nearer the real one than the gap without.", "r²SCAN+U can choose the wrong magnetic order, or give one to a crystal that really has none."], "caution": "The crystal's structure or ground state is in some doubt; see the notes after the results.", "values": {"neel_temperature_K": null}, "structure": {"cell": {"a": 3.909, "c": 15.79}, "sites": [["Ba", "2g", 0, 0, 0.2674], ["Cu", "2h", 0.5, 0.5, 0.3926], ["Cm", "1a", 0, 0, 0], ["Cm", "1b", 0, 0, 0.5], ["Ti", "2h", 0.5, 0.5, 0.1262], ["O", "1c", 0.5, 0.5, 0], ["O", "2h", 0.5, 0.5, 0.2433], ["O", "4i", 0, 0.5, 0.113], ["O", "4i", 0, 0.5, 0.4044]], "relaxed_in": "r²SCAN+U (U = 3 eV on Cu and 1.4 eV on Ti)", "starting_structure": "a guess, made by putting other elements into another crystal's structure, with its cell estimated from like compounds, by learned potentials and a fit to DFT's volumes"}, "ground_state": {"method": "r²SCAN+U", "program": "dft", "energy_above_hull_meV_per_atom": 11, "magnetic_order": "antiferromagnetic"}, "notes_on_the_results": {"notes": ["Because of the f moments of Cm, none of the figures below is given as a value.", "In this calculation it is an insulator, with a gap of 0.34 eV. That is judged on a k-mesh, between whose points so narrow a gap may close. Its spins are Cu 0.63, Cm1 7.00 and Cm2 6.95 μB, with what they induce around them. Spin–orbit coupling is left out, and the functional describes the f moments of Cm badly, so what follows may be far from the truth.", "The chief couplings in meV, each with the first atom's number of such neighbours and how their spins lie: Cu–Cm2 −2.7 (4 at 3.24 Å, half opposed); Cu–Cu −1.2 (1 at 3.39 Å, opposed), −18.8 (4 at 3.91 Å, opposed), +5.8 (4 at 5.53 Å, parallel), −5.0 (4 at 7.82 Å, parallel), −1.2 (8 at 8.74 Å, opposed); Cm1–Cm1 −0.8 (4 at 3.91 Å, opposed); Cm2–Cm2 −1.8 (4 at 3.91 Å, opposed). They are chosen by strength, number and nearness, and the strongest left out is Cu–Cu +1.9 (4 at 11.06 Å, parallel).", "All of one atom's couplings add up to: Cu +93.4, Cm1 +2.22, Cm2 +7.33 meV. In such a sum each counts as positive where it favours this order. The model fades them out between 7 and 14 Å, and each sum is of the faded ones, though the chief couplings are given whole. In the model, parallel spins lie 50 meV per spin above this order, with the structure held.", "In the model this order is stable against every small turn, so no spiral, canting or other order lies lower.", "In a classical Monte Carlo (UppASD) it is disordered even at a twenty-fifth of the 361 K of mean field, so no ordering temperature or magnons are given. The Curie–Weiss temperature is −31 K for these classical spins.", "With the same couplings, quantum spins that all had one S would have mean-field and Curie–Weiss temperatures (S + 1)/S times as large as these classical ones. But the model's moments differ in size, and if the real spins do too, no such factor holds.", "The remaining notes are on the crystal's structure and ground state.", "The ground state's band edges weren't searched for again with spin–orbit coupling, so its gap with that may be too wide."]}, "run_times": {"this_property": ["r²SCAN single point (38 atoms, 32 k-points, spin-polarised, light settings): 28 s on 16 vCPUs (AMD EPYC).", "r²SCAN single point with exchange couplings (38 atoms, 72 k-points, spin-polarised): 39 min on 32 vCPUs (Intel Xeon).", "UppASD, classical Heisenberg Monte Carlo temperature scan with the model's ground state and spin waves (8 spins and 736 couplings per cell, supercells of some thousands of spins): 16 s on 16 vCPUs (AMD EPYC).", "Together these used 21 vCPU-hours."]}}